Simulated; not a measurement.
{"formula": "CaTiS3", "space_group": "Pnma", "property": "spin–orbit splittings at the band edges", "method": {"name": "r²SCAN with spin–orbit coupling", "program": "dft", "known_error": "In our tests on 11 semiconductors with no atom heavier than tellurium, r²SCAN's split-off energies were typically 5% under the measured ones (in Carrier and Wei, arXiv:cond-mat/0403409), while its gaps are usually too narrow, and its spin splittings have had only one test against measurement (Sakano et al., arXiv:1205.3005)."}, "notes": ["The bands, and so the gap, were made self-consistent with spin–orbit coupling, with no atom moved.", "The crystal has an inversion, which with time reversal keeps every level twofold, so no band's spins are split."], "structure": {"cell": {"a": 6.78, "b": 9.247, "c": 6.36}, "sites": [["Ca", "4c", 0.0926, 0.25, 0.4681], ["Ti", "4a", 0, 0, 0], ["S", "4c", 0.4818, 0.25, 0.6086], ["S", "8d", 0.192, 0.5535, 0.6859]], "relaxed_in": "r²SCAN", "starting_structure": "a calculated one from the Alexandria database"}, "values": {"r²SCAN_gap_without_the_coupling_eV": 0.54, "r²SCAN_gap_with_the_coupling_eV": 0.52, "valence_top_at": "Γ", "conduction_bottom_at": "Γ", "valence_split_off_energy_eV": 0.1, "valence_spin_splitting_meV": 0, "valence_spin_splitting_coefficient_α_eV_Å": 0, "conduction_spin_splitting_meV": 0, "conduction_spin_splitting_coefficient_α_eV_Å": 0}, "ground_state": {"method": "r²SCAN", "program": "dft", "energy_above_hull_meV_per_atom": 66, "magnetic_order": "none"}, "notes_on_the_results": {"notes": ["Without the coupling, the valence edge at Γ has three levels within 77 meV. With it, the second pair of levels there lies 61 meV lower than the first, and the third 146 meV lower. That fits one threefold level which the crystal field has split, with a split-off energy of 101 meV, though the levels' orbitals weren't examined.", "Without the coupling, the conduction edge isn't a threefold level that lies clear of the other bands, so it gets no split-off energy.", "The remaining notes are on the crystal's structure and ground state.", "At its size, the gap in r²SCAN is typically 20 to 40% too narrow, by our tests, and can be under half the real one."]}, "run_times": {"this_property": ["r²SCAN+SOC single point with band energies (20 atoms, 36 k-points, with a search for the band edges over many further k-points): 16 s on 16 vCPUs (AMD EPYC)."]}}